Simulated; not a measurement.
{"formula": "Ca3Ag4Sn2", "space_group": "C2/m", "property": "electric field gradients and quadrupole couplings", "method": {"name": "r²SCAN", "program": "dft", "known_error": "In our tests on 74 crystals, 83 quadrupole couplings of various elements lay typically 10% from the measured ones, and within 25% four times in five, though small ones can be far off."}, "notes": ["The gradients are for atoms at rest. Vzz is the tensor's principal value of largest size. A coupling is the size of eQVzz/h, for the isotope's tabulated quadrupole moment Q (Stone, IAEA, INDC(NDS)-0833, 2021). A site's number counts its element's sites in the structure's order.", "Spin–orbit coupling is left out, which can move the gradients at and beside Sn. In our tests it moved some heavy elements' by next to nothing, and Bi's in Bi₂Se₃ by over half."], "caution": "Some of these results are doubtful; see the notes after them.", "values": {"sites": {"Ca1": {"Vzz_1e21_V_per_m2": -0.81, "asymmetry": 0.96, "Vzz_axis": "at 48° to its shortest bond (to Ag)", "isotope": "43Ca", "quadrupole_coupling_size_MHz": 0.795, "highest_NQR_line_MHz": 0.154}, "Ca2": {"Vzz_1e21_V_per_m2": -0.31, "asymmetry": 0.03, "Vzz_axis": "at 47° to its shortest bond (to Ag)", "isotope": "43Ca", "quadrupole_coupling_size_MHz": 0.305, "highest_NQR_line_MHz": 0.065}, "Ag1": {"Vzz_1e21_V_per_m2": 6.68, "asymmetry": 0.75}, "Ag2": {"Vzz_1e21_V_per_m2": 12.0, "asymmetry": 0.38}, "Sn": {"Vzz_1e21_V_per_m2": 16.9, "asymmetry": 0.03}}}, "structure": {"cell": {"a": 11.087, "b": 4.756, "c": 9.161, "beta": 114.78}, "sites": [["Ca", "2a", 0, 0, 0], ["Ca", "4i", 0.3484, 0, 0.3162], ["Ag", "4i", 0.0879, 0, 0.422], ["Ag", "4i", 0.2823, 0, 0.9467], ["Sn", "4i", 0.3651, 0, 0.6991]], "relaxed_in": "r²SCAN", "starting_structure": "a calculated one from the Alexandria database"}, "ground_state": {"method": "r²SCAN", "program": "dft", "energy_above_hull_meV_per_atom": 61, "magnetic_order": "none"}, "notes_on_the_results": {"notes": ["At Ag1, Ag2 and Sn, a coarser mesh of k-points may change the gradient by up to a quarter, or by 0.04 × 10²¹ V/m² where it is small.", "Where the asymmetry is near 1, Vzz's sign and axis say little."]}, "run_times": {"this_property": ["r²SCAN single point with electric field gradients, 2 runs (9 atoms): 20 s (980 k-points) and 32 s (1,920 k-points) on 16 vCPUs (AMD EPYC)."]}}